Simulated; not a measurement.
{"formula": "BaPd2F11", "space_group": "I4/mcm", "property": "magnetic ordering temperature, exchange couplings and magnons", "method": {"name": "r²SCAN linear response, with a classical Monte Carlo", "program": "The DFT code and UppASD 6.0.2"}, "notes": ["These values belong to the calculated collinear order, which may well not be the real one, and another order would have others.", "The spins are turned slightly, with all the electrons free to relax, and the energy is mapped on E = −Σ J e·e over pairs of unit vectors, so a positive J favours parallel spins.", "The Curie–Weiss temperature is much rougher than an ordering temperature, and can have the wrong sign where couplings compete.", "A coupling's neighbours are the number of such pairs that an atom of its first site has, on average.", "The remaining notes are on the crystal's structure and ground state.", "Without a U, r²SCAN can turn an insulating oxide or halide with moments into a metal.", "r²SCAN can give a metal moments that are too large, or that the real one lacks, and can choose the wrong order."], "caution": "Some of these results are doubtful; see the notes after them.", "structure": {"cell": {"a": 9.135, "c": 11.12}, "sites": [["Ba", "4a", 0, 0, 0.25], ["Pd", "8h", 0.1538, 0.6538, 0], ["F", "4d", 0, 0.5, 0], ["F", "8h", 0.2956, 0.7956, 0], ["F", "32m", 0.0519, 0.2411, 0.3794]], "relaxed_in": "r²SCAN", "starting_structure": "a calculated one from the Alexandria database"}, "values": {"curie_temperature_K": 46, "mean_field_temperature_K": 90, "curie_weiss_temperature_K": 90, "model_keeps_the_order": true, "magnon_bandwidth_meV": 142, "spin_wave_stiffness_meV_Å2": 176, "exchange_stiffness_pJ_per_m": 0.3, "mean_spins_with_what_they_induce_μB": {"Pd": 0.5}, "chief_couplings": [{"pair": "Pd–Pd", "distance_Å": 3.97, "neighbours": 1, "J_meV": 9.8}, {"pair": "Pd–Pd", "distance_Å": 4.89, "neighbours": 4, "J_meV": 3.5}, {"pair": "Pd–Pd", "distance_Å": 6.23, "neighbours": 4, "J_meV": 0.11}, {"pair": "Pd–Pd", "distance_Å": 6.92, "neighbours": 2, "J_meV": -0.41}, {"pair": "Pd–Pd", "distance_Å": 8.68, "neighbours": 4, "J_meV": 0.17}, {"pair": "Pd–Pd", "distance_Å": 9.13, "neighbours": 4, "J_meV": -0.23}]}, "ground_state": {"method": "r²SCAN", "program": "dft", "energy_above_hull_meV_per_atom": 40, "magnetic_order": "ferromagnetic", "kind_of_order_is_decided_in_this_method": false}, "notes_on_the_results": {"notes": ["No d or f shell in it has a moment of over 0.25 μB, so the model takes the atoms with the largest moments for its spins. Such moments needn't act as rigid spins, so its temperatures may be far off.", "An oxide or a halide without a gap is often a false metal, whose couplings can be far from the real crystal's.", "In this calculation it is a metal.", "All of one atom's couplings add up to: Pd +23.2 meV. The model fades them out between 12 and 24 Å, and each sum is of the faded ones, though the chief couplings are given whole.", "In the model this order is stable against every small turn, so no spiral, canting or other order lies lower.", "Moments this small change their size as they turn, which the model leaves out, so the temperatures may be wrong by a factor of two or more.", "The magnons are from linear spin-wave theory without anisotropy. Their stiffness is the geometric mean of three principal values that run from 38 to 380 meV Å². The higher magnons would be broadened by the electrons' spin flips. The model holds these small moments at a fixed size, so its magnons may be far off.", "The response is on a k-mesh of 216 points, with a smearing of 0.1 eV.", "A metal's distant couplings converge slowly. In our test on 142 metals of up to 16 atoms, by the force theorem, a k-mesh 1.5 times as fine, with the couplings faded out by 36 Å, changed the mean-field temperature by a median 1%. It changed those stiffnesses and magnon speeds that we would give as values by a median 3%, and one in ten by over 14%, and it reversed the order's stability against small turns in 9 of the metals.", "The remaining notes are on the crystal's structure and ground state.", "The magnetic order is undecided, since the lowest states are too close to rank with confidence.", "The ground state's Fermi level lies about 0.1 eV below a gap of about 1.7 eV, with 2 holes between them for every 28 atoms."]}, "run_times": {"this_property": ["r²SCAN single point (28 atoms, 45 k-points, spin-polarised, light settings): 24 s on 4 vCPUs (AMD EPYC).", "r²SCAN single point with exchange couplings (28 atoms, 6×6×6 k-mesh, spin-polarised): 8.0 min on 16 vCPUs (Intel Xeon).", "UppASD, classical Heisenberg Monte Carlo temperature scan with the model's ground state and spin waves (4 spins and 1,020 couplings per cell, supercells of some thousands of spins): 2.0 min on 2 vCPUs (AMD EPYC).", "Together these used 2.2 vCPU-hours."]}}